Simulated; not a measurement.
{"formula": "SrYF5", "space_group": "C2/c", "property": "point defect", "of": {"defect": "Mg on Y's site"}, "method": {"name": "DD-RSH-CAM supercell at one k-point, with the atoms held where r²SCAN left them after a search in PBEsol, and corrected for its size", "program": "VASP 6.6.1, with our DFT code for the band gap and the permittivities, and pydefect 0.10.1 for the correction", "known_error": "Four deep acceptors' levels were 0.4 to 1.2 eV deeper than measured."}, "notes": ["Charges from +3 to −1 were calculated, in a supercell of 56 atoms whose images lie 9.8 Å apart. There, at one mean-value k-point, away from Γ, VASP relaxed 19 defect structures with PBEsol, and then, with r²SCAN, the best at each charge that the defect held. A relaxation stops, often at its first step in the second functional, once it is predicted to gain under 4 meV more in the first or 8 meV in the second, and that gain is counted. One that runs out of steps may have up to 50 meV left. The size correction (after Kumagai and Oba) uses a static permittivity of 8 to 32 by axis.", "Each charge's spin was chosen at a k-point that splits degenerate levels, and in PBEsol unless another came close there, so a higher one may be the true one. Only the nearest neighbours are listed, so longer bonds may be left out.", "In our tests on seven alkali halides, DD-RSH-CAM's gap was within 0.45 eV of the measured one in five, and 0.8 and 1.3 eV too wide in the two fluorides. So this gap may be too wide, and levels may lie nearer one edge or both than is given.", "The remaining notes are on the crystal's structure and ground state.", "The gap of a halide in r²SCAN is typically 25 to 35% too narrow, by our tests."], "caution": "Some of these results are doubtful; see the notes after them.", "values": {"host_band_gap_eV": 13.18, "stable_charges": [0, -1], "further_charges_may_be_stable": true, "transition_levels": [{"charges": "0/-1", "above_valence_band_eV": 4.17, "below_conduction_band_eV": 9.01}]}, "structure": {"cell": {"a": 4.289, "b": 15.66, "c": 5.673, "beta": 93.2}, "sites": [["Sr", "4e", 0, 0.1766, 0.25], ["Y", "4e", 0, 0.4239, 0.25], ["F", "4e", 0, 0.8757, 0.25], ["F", "8f", 0.0081, 0.3106, 0.0007], ["F", "8f", 0.2354, 0.4617, 0.6028]], "relaxed_in": "r²SCAN", "starting_structure": "a calculated one, made by putting other elements into a structure from the Materials Project or the Crystallography Open Database and relaxing it with the learned potential PET-OMat"}, "ground_state": {"method": "r²SCAN", "program": "our DFT code", "energy_above_hull_meV_per_atom": 16, "magnetic_order": "none"}, "notes_on_the_results": {"notes": ["VASP then ran DD-RSH-CAM on five of the defect's structures and on the perfect cell, with the atoms held. Those are the states that were stable in r²SCAN or might become so, and the hybrid hasn't tested any other charge. The valence-band top is the perfect cell's highest level, moved by r²SCAN's step from its k-point to the true top, and the gap of 13.2 eV is DD-RSH-CAM's by our DFT code. DD-RSH-CAM's share of exact exchange falls from 100% at short range to 42% at long range, which is the inverse of the crystal's electronic permittivity, and is half way between at 0.3 Å.", "The study in r²SCAN has these doubts. At a charge of +2 the last hole lies on the host, is repelled by the defect, and is bound by less than the valence-band top moves from r²SCAN to HSE06, so that charge isn't counted. At a charge of +1, but for the move of the valence-band top to HSE06's, holes are bound hardly more deeply than in the perfect crystal, if at all, and may lie on the host. So that charge isn't counted. Whether a charge more positive than 0 is stable isn't known, since that turns on an energy that this method can't give. The hybrid ran only on its structures, so a level beside a charge of +1 isn't settled here either.", "A charge of +2 isn't counted, since in r²SCAN the last carrier at +2 lies on the host, and is repelled by the defect.", "As the Fermi level rises through the gap, the defect's charge seems to go from +2 to 0, then −1. (+2/0) isn't settled, and came out 2.37 eV above the valence-band top and 10.81 eV below the conduction-band bottom. It takes more than one electron at once (negative U), and there the charge +1 lies 0.15 eV higher. (0/−1) lies 4.17 eV above the valence-band top and 9.01 eV below the conduction-band bottom.", "Counting from the valence-band top, the study from r²SCAN's energies, in HSE06's gap of 9.5 eV, has (+2/+1) at 0.73 eV; (+1/0) at 1.01 eV; (0/−1) at 1.76 eV. That puts (+2/+1) 8.75 eV, (+1/0) 8.48 eV and (0/−1) 7.72 eV below HSE06's conduction-band bottom. Not all of that study's levels are settled.", "At a charge of −1, it has 8 F at 2.15 to 2.34 Å, where Y had 8 F at 2.24 to 2.27 Å. At a charge of 0, with one unpaired electron and 97% of the atoms' spin on two F, it has 8 F at 2.04 to 2.32 Å, where Y had 8 F at 2.24 to 2.27 Å, and lies 0.3 Å off the site. At a charge of +2, with three unpaired electrons and 86% of the atoms' spin on four F, it has 8 F at 2.00 to 2.23 Å, where Y had 8 F at 2.24 to 2.27 Å, and lies 0.3 Å off the site.", "At a charge of +1, DD-RSH-CAM leaves a force of 3.2 eV/Å, net of any in the perfect cell, on an atom of a localised state that misses being stable by 0.15 eV, so that state might gain up to some tenths of an eV by relaxing."]}, "run_times": {"this_property": ["Our DFT code, r²SCAN DFPT permittivity and Born charges with their ground state (14 atoms, 48 k-points, further k-points of its own for the field's response): 10 s on 16 vCPUs (AMD EPYC).", "Our DFT code, RPA@r²SCAN dielectric matrix at one q-point with its ground state (14 atoms, 6 k-points, 793 empty bands, 150 eV screening cutoff): 17 s on 16 vCPUs (AMD EPYC).", "Our DFT code, DD-RSH-CAM single point (14 atoms, 36 k-points): 30 s on 16 vCPUs (AMD EPYC).", "Our DFT code, DD-RSH-CAM's screened stand-in single point with band energies (14 atoms, 36 k-points, bands at 3 k-points): 50 s on 16 vCPUs (AMD EPYC).", "Our DFT code, r²SCAN single point (14 atoms, 48 k-points): 7 s on 4 vCPUs (AMD EPYC).", "Our DFT code, HSE06 single point with band energies (14 atoms, 36 k-points, bands at 3 k-points): 39 s on 16 vCPUs (AMD EPYC).", "Our DFT code, r²SCAN single point with band energies (14 atoms, 108 k-points, bands at 4 k-points): 11 s on 4 vCPUs (AMD EPYC).", "Our DFT code, r²SCAN DFPT Γ-point phonons, permittivity and Born charges with their ground state (14 atoms, 48 k-points, further k-points of its own for the field's response): 29 s on 16 vCPUs (AMD EPYC).", "pydefect, finite-size charge corrections, 24 runs: 2 to 3 s each on 4 vCPUs, summing to 53 s.", "Its runs, timed or not, include those on the perfect crystal, and the semilocal search for the defect's structures."]}}